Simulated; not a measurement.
{"formula": "MnCoGa2", "space_group": "P4/mmm", "property": "magnetic ground state among collinear orders", "method": {"name": "r²SCAN", "program": "dft", "known_error": "On metals of V to Ni other than oxides and halides in our tests, it told rightly whether a magnet has a net moment or is an antiferromagnet in 82 of 96, made strong magnets' net moments 14% too large on average, and gave moments to 13 of 22 that have no magnetic order. Its competing phases and elements may have used one too. Put on one zero, their energies agreed within 0.13 meV per atom in nine of ten, but about one magnetic run in fifty ended in another state."}, "notes": ["The moments are spins alone, and a site's is that within a sphere whose radius is about 0.4 of its atom's shortest bond.", "Moments that are too large can reverse the polarisation's sign, as they do in iron.", "r²SCAN puts the magnetic metals Cr, Fe and Co too low in energy beside many of their compounds, so one that has been made can seem unstable, most of all where that element is among its competing phases.", "In our tests r²SCAN made most magnetic metals' net moments too large, a few by over half. A weak moment can be several times too large, and even a large one may not be real."], "caution": "Some of these results are doubtful; see the notes after them.", "values": {"magnetic_order": "ferrimagnetic", "kind_of_order_is_decided_in_this_method": true, "net_moment_μB_per_formula_unit": 2.58, "magnetisation_T": 0.59, "site_moments_μB": {"Mn": 3.32, "Co": -0.7, "Ga": -0.04}, "spin_polarisation_at_fermi_level_percent": -14, "list_of_orders": [{"order": "parallel spins on Mn with Co opposed", "energy_meV_per_magnetic_atom": 0}, {"order": "spins opposed in none of the Mn–Mn pairs at 2.80 Å and all at 6.52 Å", "energy_meV_per_magnetic_atom": 32}, {"order": "spins opposed in all of the Mn–Mn pairs at 2.80 Å and none at 6.52 Å", "energy_meV_per_magnetic_atom": 71}, {"order": "spins opposed in 1/4 of the Mn–Mn pairs at 2.80 Å and none at 6.52 Å", "energy_meV_per_magnetic_atom": 71}]}, "measured": ["Measured on CoMnGa2 (Fm-3m): saturation moment per atom 0.335 μB (5 K, magnetometry)."], "structure": {"cell": {"a": 2.808, "c": 6.494}, "sites": [["Mn", "1a", 0, 0, 0], ["Co", "1b", 0, 0, 0.5], ["Ga", "2h", 0.5, 0.5, 0.2746]], "relaxed_in": "r²SCAN", "starting_structure": "a calculated one from the Alexandria database"}, "ground_state": {"method": "r²SCAN", "program": "dft", "energy_above_hull_meV_per_atom": 49}, "notes_on_the_results": {"notes": ["By their coarse meshes of k-points, the list's energies can be several meV off.", "The polarisation is averaged over about 0.1 eV, and is negative since it favours the minority spin.", "Spins are parallel out to 2.81 Å, and opposed in all of the Co–Mn pairs at 3.25 Å and in none of the Co–Co pairs at 3.97 Å.", "This is the lowest state found from 12 collinear starts. The list's distances and energies, per Mn or Co atom, are from rougher runs with fewer k-points, on the structure relaxed from parallel spins. With the two compared states relaxed and with the full k-points, the best other state whose large spins aren't parallel lies 27 meV per Mn or Co atom higher. The list leaves out further states, from +49 up."]}}